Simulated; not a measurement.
{"formula": "Ti2TaGe6", "space_group": "C222", "property": "Bader charges", "method": {"name": "r²SCAN, with Bader's analysis of the density", "program": "our DFT code", "known_error": "In our tests on over 100 crystals, our DFT code's and VASP's mean charges of an element differed by 0.01 e in the median, and by about 0.3 e at most, in perchlorates, where our DFT code's match a calculation with all the electrons."}, "notes": ["A Bader charge is not an oxidation state: in a salt it's usually smaller, and in an alloy it also counts how the atoms share the space.", "Our own script averages the atoms' charges, and gives any maximum of the density on a bond between two like atoms of a non-metal or metalloid to those atoms.", "Electrons between the atoms, as in an electride, count as an atom's unless the density has a maximum there.", "The values leave out spin–orbit coupling."], "values": {"mean_charges_e": {"Ti": 1.29, "Ta": 0.97, "Ge": -0.59}, "mean_basin_volumes_Å3": {"Ti": 10.5, "Ta": 15.2, "Ge": 17.7}}, "structure": {"cell": {"a": 4.932, "b": 8.524, "c": 6.775}, "sites": [["Ti", "4k", 0.25, 0.25, 0.668], ["Ta", "2a", 0, 0, 0], ["Ge", "4g", 0, 0.3334, 0], ["Ge", "8l", 0.2442, 0.4167, 0.3354]], "relaxed_in": "r²SCAN", "starting_structure": "a calculated one from the Alexandria database"}, "ground_state": {"method": "r²SCAN", "program": "our DFT code", "energy_above_hull_meV_per_atom": 47, "magnetic_order": "none"}, "run_times": {"this_property": ["Our DFT code, r²SCAN single point with Bader charges (9 atoms, 640 k-points): 63 s on 4 vCPUs (AMD EPYC)."]}}